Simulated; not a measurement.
{"formula": "BaCu(TeO3)2", "space_group": "C2/c", "property": "magnetic ordering temperature, exchange couplings and magnons", "method": {"name": "r²SCAN+U (U = 3 eV on Cu) fit to collinear orders' energies, with a classical Monte Carlo", "program": "The DFT code and UppASD 6.0.2", "known_error": "Our tests had too few crystals with such spins to give its error."}, "notes": ["These values belong to the calculated collinear order, which may well not be the real one, and another order would have others.", "The couplings are from the energies of collinear orders, with the relaxed crystal held. 10 runs were made, in cells of up to 40 atoms. The k-meshes have 12 to 24 points.", "Without a U, this fit gave KCuF₃ five times its measured temperature, so with spins on Cu its temperatures may be far too high.", "The model leaves out anisotropy, which can hold a collinear order against a small gain.", "The Curie–Weiss temperature is much rougher than an ordering temperature, and can have the wrong sign where couplings compete.", "A coupling's neighbours are the number of such pairs that an atom of its first site has, on average.", "With the same couplings, quantum spins S would have mean-field and Curie–Weiss temperatures (S + 1)/S times as large as these classical ones.", "With a U the couplings and magnons may still be too strong. Classical spins order too low, which can hide that in the temperature.", "The values leave out spin–orbit coupling.", "The remaining notes are on the crystal's structure and ground state.", "In our tests on ten oxides and oxychlorides of divalent Cu, the gap in r²SCAN with a U missed measured ones by 0.4 eV on average, and was from 1.0 too narrow to 0.4 too wide.", "r²SCAN+U can choose the wrong magnetic order, or give one to a crystal that really has none."], "caution": "Some of these results are doubtful; see the notes after them.", "structure": {"cell": {"a": 8.363, "b": 5.309, "c": 16.108, "beta": 90.11}, "sites": [["Ba", "4e", 0, 0.037, 0.25], ["Cu", "4a", 0, 0, 0], ["Te", "8f", 0.1517, 0.4995, 0.415], ["O", "8f", 0.0494, 0.1876, 0.9012], ["O", "8f", 0.0337, 0.2967, 0.0711], ["O", "8f", 0.1883, 0.4379, 0.3041]], "relaxed_in": "r²SCAN+U (U = 3 eV on Cu)", "starting_structure": "a calculated one from the Open Quantum Materials Database"}, "values": {"neel_temperature_K": null, "mean_field_temperature_K": null, "curie_weiss_temperature_K": -12, "model_keeps_the_order": false, "magnon_bandwidth_meV": null, "mean_spins_with_what_they_induce_μB": {"Cu": 1.0}, "chief_couplings": [{"pair": "Cu–Cu", "distance_Å": 4.95, "neighbours": 2, "spins": "half opposed", "J_meV": -0.11}, {"pair": "Cu–Cu", "distance_Å": 4.95, "neighbours": 2, "spins": "half opposed", "J_meV": -0.02}, {"pair": "Cu–Cu", "distance_Å": 5.31, "neighbours": 2, "spins": "opposed", "J_meV": -1.38}]}, "ground_state": {"method": "r²SCAN+U", "program": "dft", "energy_above_hull_meV_per_atom": 24, "magnetic_order": "antiferromagnetic"}, "notes_on_the_results": {"notes": ["They are fitted to E = −Σ J e·e over pairs of unit vectors, so a positive J favours parallel spins. There are 4 couplings, out to 8.1 Å, which take in those of longer bonds. Of the couplings, 1 is too small to tell from none, and taken as none. The fit misses the energies by 0.00 meV per spin, where those energies span 2.9 meV per spin.", "All of one atom's couplings add up to: Cu +2.77 meV. In such a sum each counts as positive where it favours this order. In the model, parallel spins lie 2.9 meV per spin above this order, with the structure held.", "Cooled in UppASD, the model ends in a spiral or canted state, 0.09 meV per spin below this order. That gain is 5.9% of the cooled state's energy. In that state the Cu–Cu pairs at 4.95 Å that are opposed in this order have a mean cosine of 0.00, and the Cu–Cu pairs at 4.95 Å that are parallel in this order have a mean cosine of 0.00.", "In a classical Monte Carlo (UppASD) the cooled state orders at 2.5 K, against 11 K in mean field. Since that state isn't the collinear order that was calculated, neither of its temperatures is given as a value. In one direction its order has next to no stiffness, since its layers or chains are hardly coupled or since couplings cancel, and a lone layer or chain of such spins never quite orders. So the Monte Carlo's figure is only an estimate: the temperature at which the order spreads across the finite sample that was simulated, or across one of its layers. Whether and where the real crystal orders would depend on its anisotropy and on quantum fluctuations, which are left out."]}, "run_times": {"this_property": ["r²SCAN+U single point, 9 runs (spin-polarised): from 14 s (20 atoms, 24 k-points) to 26 s (40 atoms, 16 k-points) on 16 vCPUs (AMD EPYC), summing to 2.8 min.", "r²SCAN+U single point (20 atoms, 24 k-points, spin-polarised): 21 s on 4 vCPUs (AMD EPYC).", "UppASD, classical Heisenberg Monte Carlo temperature scan with the model's ground state (4 spins and 12 couplings per cell, supercells of some thousands of spins): 49 s on 16 vCPUs (AMD EPYC).", "Together these used 60 vCPU-minutes."]}}